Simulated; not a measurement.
{"guest": "Pt", "face": "NiSi(010)", "about": "Pt in place of Ni, from the face inwards. That bears on whether it gathers at the face of a growing film of NiSi, or is buried in it. The face was cut from the crystal with a = 5.16, b = 3.36, c = 5.60 Å, with Ni and Si outermost.", "method": "Plane-wave PAW DFT in VASP 6.6.1, with its usual datasets at 450 eV. rev-vdW-DF2 made the structures, from the proposals of the learned potential PET-MAD. RPBE, BEEF-vdW and r²SCAN+rVV10 are single points on those, with all lengths scaled to each one's own lattice. The face is an ideal one, in a small cell with no other defect, and energies are electronic unless they say otherwise. The slab is Ni28Si28, 10.0 Å thick with its lowest 16 atoms held, in a cell of 0.58 nm² by 23.6 Å. Its k-mesh is 3×3 for structures and 5×5 for energies, which are extrapolated from a Gaussian smearing of 0.2 eV, and have a dipole correction. The slab's runs have no spin, and each state was tested for a magnet from one start in rev-vdW-DF2. Against rev-vdW-DF2's, lengths are +1.0% in RPBE, +0.5% in BEEF-vdW, -0.8% in r²SCAN+rVV10. The guest is counted from solid Pt, and the atom that it replaces from ferromagnetic solid Ni, which needn't be in equilibrium with this compound.", "search": "One Ni atom was replaced in each of 4 of its planes. At each site, PET-MAD relaxed 32 starts up to 1.5 Å off the site, and DFT the lowest one or two that stayed within 2.4 Å of it and left the other atoms on theirs. Any structure in which whole planes of the film had slid was set aside, even if lower, since these values are for the unfaulted film. The guest may be lower between the atoms, on top of the face, or where a neighbour has filled the site, none of which is sought here, and nor is any barrier.", "known_errors": ["Our check against measurements, mostly quoted ones, had only lone atoms in pure metals, with no halogen and only two on a lattice site. It added the interstitials' zero-point energies. For the deepest H's energy against the enthalpy of solution in the bulk, in 14 cases (H), rev-vdW-DF2 was off by a mean 0.11 eV (24% of their mean size), and by 21% in the changes between them, which met our mark. The first figure is 42% in RPBE, 52% in BEEF-vdW and 23% in r²SCAN+rVV10. For the face's state against the deepest, beside the enthalpy of segregation, in 15 cases (C, S, Si and H), rev-vdW-DF2 was off by a mean 0.29 eV (23% of their mean size), and by 56% in the changes between them, which missed our mark. The first figure is 25% in RPBE, 25% in BEEF-vdW and 30% in r²SCAN+rVV10. Those on a lattice site were off by 0.70 eV (50%) and 0.75 eV (79%), against measurements that we had marked beforehand as weak.", "In random samples, the differences between a case's states and tops moved by a mean 0.01 eV (1% of their mean size) and at most 0.10 eV, in 174 cases, with two more k-points each way in rev-vdW-DF2. Lone atoms' formation energies then moved by a mean 0.01 eV (1% of their mean size) and at most 0.14 eV, in 171 cases. The Bader charges' grid wasn't tested.", "Our DFT code, a second code with its own datasets, differed on the energies between states and tops by a mean 0.02 eV (1% of their mean size) and at most 0.14 eV, in 122 cases, and in r²SCAN+rVV10 by a mean 0.02 eV (1% of their mean size) and at most 0.15 eV, in 122 cases. It didn't repeat the formation energies.", "On lattice sites, a larger slab moved those differences in rev-vdW-DF2 by a mean 0.11 eV (13% of their mean size) and at most 0.53 eV, in 18 cases, and the formation energies by a mean 0.09 eV (5% of their mean size) and at most 0.59 eV, in 20 cases.", "Between the atoms, a larger slab moved those differences in rev-vdW-DF2 by a mean 0.08 eV (4% of their mean size) and at most 0.37 eV, in 9 cases, and the formation energies by a mean 0.05 eV (4% of their mean size) and at most 0.20 eV, in 9 cases.", "With three times the starts, on the same potential, 1 of 119 states and 1 of 15 tops were new or over 0.05 eV lower."], "sites": [{"site_under_the_outermost_atoms_Å": 0.1, "the_guest_lies": "in the site", "formation_energy_eV": {"rev-vdW-DF2": -0.48, "RPBE": -0.58, "BEEF-vdW": -0.5, "r²SCAN+rVV10": -0.64, "range": "0.16 eV, 29% of their mean size", "signs": "agree"}, "energy_over_that_at_5.0_Å_eV": {"rev-vdW-DF2": -0.31, "RPBE": -0.32, "BEEF-vdW": -0.37, "r²SCAN+rVV10": -0.37, "range": "0.06 eV, 18% of their mean size", "signs": "agree"}, "in_rev-vdW-DF2": {"move_off_the_site_Å": 0.18, "height_over_the_clean_face's_outermost_atoms_Å": 0.08, "nearest_neighbours_Å": {"Si": [2.36, 2.42, 2.43, 2.45], "Ni": [2.7, 2.71, 2.76]}, "bader_charge_e": -1.14, "largest_move_of_a_film_atom_Å": 0.21, "it_and_its_neighbours_Å": "Pt 0.00 0.00 0.08; Si 1.61 -0.11 -1.64; Si -1.52 -0.74 -1.64; Si 0.13 2.42 0.11; Si 1.04 -2.22 0.12; Ni -1.28 -2.37 -0.08; Ni 2.26 1.48 -0.09; Ni -1.51 1.55 -1.64"}}, {"site_under_the_outermost_atoms_Å": 1.6, "the_guest_lies": "in the site", "formation_energy_eV": {"rev-vdW-DF2": -0.2, "RPBE": -0.29, "BEEF-vdW": -0.17, "r²SCAN+rVV10": -0.29, "range": "0.12 eV, 51% of their mean size", "signs": "agree"}, "energy_over_that_at_5.0_Å_eV": {"rev-vdW-DF2": -0.04, "RPBE": -0.03, "BEEF-vdW": -0.04, "r²SCAN+rVV10": -0.03, "range": "0.01 eV, of values near zero", "signs": "too near zero to tell"}, "in_rev-vdW-DF2": {"move_off_the_site_Å": 0.12, "height_over_the_clean_face's_outermost_atoms_Å": -1.53, "nearest_neighbours_Å": {"Si": [2.38, 2.41, 2.42, 2.49, 2.51, 2.52], "Ni": [2.66, 2.68, 2.7, 2.81]}, "bader_charge_e": -1.47, "largest_move_of_a_film_atom_Å": 0.22, "it_and_its_neighbours_Å": "Pt 0.00 0.00 -1.53; Si -2.38 -0.14 -1.56; Si 0.38 -1.64 0.20; Si 0.28 -1.57 -3.34; Si 2.33 -0.86 -1.58; Si 0.64 1.65 -3.31; Si 0.66 1.77 0.14; Ni -1.29 -2.33 -1.61; Ni 2.24 1.47 -1.61; Ni -1.69 1.46 -0.01; Ni -1.64 1.42 -3.32"}}, {"site_under_the_outermost_atoms_Å": 3.3, "the_guest_lies": "in the site", "formation_energy_eV": {"rev-vdW-DF2": -0.18, "RPBE": -0.27, "BEEF-vdW": -0.14, "r²SCAN+rVV10": -0.28, "range": "0.14 eV, 64% of their mean size", "signs": "agree"}, "energy_over_that_at_5.0_Å_eV": {"rev-vdW-DF2": -0.01, "RPBE": -0.01, "BEEF-vdW": -0.01, "r²SCAN+rVV10": -0.01, "range": "0.00 eV, of values near zero", "signs": "too near zero to tell"}, "in_rev-vdW-DF2": {"move_off_the_site_Å": 0.06, "height_over_the_clean_face's_outermost_atoms_Å": -3.28, "nearest_neighbours_Å": {"Si": [2.37, 2.4, 2.43, 2.48, 2.49, 2.5], "Ni": [2.67, 2.7, 2.74, 2.77]}, "bader_charge_e": -1.46, "largest_move_of_a_film_atom_Å": 0.17, "it_and_its_neighbours_Å": "Pt 0.00 0.00 -3.28; Si 2.37 0.19 -3.26; Si -0.31 1.61 -5.04; Si -0.30 1.60 -1.48; Si -0.67 -1.66 -5.00; Si -2.34 0.85 -3.25; Si -0.66 -1.64 -1.51; Ni 1.26 2.36 -3.28; Ni -2.27 -1.47 -3.28; Ni 1.63 -1.41 -4.98; Ni 1.63 -1.41 -1.55"}}, {"site_under_the_outermost_atoms_Å": 5.0, "the_guest_lies": "in the site", "formation_energy_eV": {"rev-vdW-DF2": -0.16, "RPBE": -0.26, "BEEF-vdW": -0.13, "r²SCAN+rVV10": -0.27, "range": "0.14 eV, 68% of their mean size", "signs": "agree"}, "in_rev-vdW-DF2": {"move_off_the_site_Å": 0.06, "height_over_the_clean_face's_outermost_atoms_Å": -4.94, "nearest_neighbours_Å": {"Si": [2.38, 2.42, 2.42, 2.48, 2.49, 2.49], "Ni": [2.68, 2.7, 2.74, 2.74]}, "bader_charge_e": -1.46, "largest_move_of_a_film_atom_Å": 0.16, "it_and_its_neighbours_Å": "Pt 0.00 0.00 -4.94; Si -2.37 -0.20 -4.93; Si 0.30 -1.61 -6.72; Si 0.29 -1.60 -3.15; Si 2.32 -0.85 -4.93; Si 0.65 1.65 -6.68; Si 0.66 1.65 -3.19; Ni -1.27 -2.35 -4.94; Ni 2.26 1.47 -4.94; Ni -1.64 1.41 -3.24; Ni -1.64 1.41 -6.63"}}], "run_times": ["rev-vdW-DF2 single points on a crystal at several volumes in VASP, 3 runs (1 to 8 atoms): 353 to 1,259 s each on 16 vCPUs (AMD EPYC, Intel Xeon).", "RPBE single points on a crystal at several volumes in VASP, 3 runs (1 to 8 atoms): 21 to 200 s each on 16 vCPUs (AMD EPYC).", "BEEF-vdW single points on a crystal at several volumes in VASP, 3 runs (1 to 8 atoms): 380 to 592 s each on 16 vCPUs (AMD EPYC).", "r²SCAN+rVV10 single points on a crystal at several volumes in VASP, 3 runs (1 to 8 atoms): 106 to 719 s each on 16 vCPUs (AMD EPYC).", "a search with the learned potential PET-MAD, 5 runs (56 atoms): 29 to 73 s each on 16 vCPUs (AMD EPYC, Intel Xeon).", "rev-vdW-DF2 relaxation of a slab in VASP, with the learned potential PET-MAD choosing the steps, 6 runs (56 atoms): 355 to 562 s each on 16 vCPUs (AMD EPYC, Intel Xeon).", "rev-vdW-DF2 single point on a slab in VASP, with Bader's charges by critic2, 5 runs (56 atoms): 363 to 510 s each on 16 vCPUs (AMD EPYC, Intel Xeon).", "RPBE, BEEF-vdW and r²SCAN+rVV10 single points on a slab in VASP, 5 runs (56 atoms): 1,785 to 2,970 s each on 16 vCPUs (AMD EPYC, Intel Xeon).", "rev-vdW-DF2 test for spin in VASP, 5 runs (56 atoms): 1,442 to 4,385 s each on 16 vCPUs (AMD EPYC, Intel Xeon)."]}